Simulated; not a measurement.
{"formula": "CaFe2(PO4)2", "space_group": "C2/c", "property": "magnetic ground state among collinear orders", "method": {"name": "r²SCAN+U (U = 2.5 eV on Fe)", "program": "dft", "known_error": "On oxides and halides with a U in our tests, it told rightly whether a magnet has a net moment or is an antiferromagnet in 158 of 184, missed measured ordered moments by 0.3 μB on average, and gave an order to 10 of 11 that really have none. Its competing phases and elements may have used any of our builds. Put on one zero, their energies agreed within 0.13 meV per atom in nine of ten, but about one magnetic run in fifty ended in another state."}, "notes": ["The moments are spins alone, and a site's is that within a sphere whose radius is about 0.4 of its atom's shortest bond.", "A label such as Fe1 counts that element's sites, in the structure's order.", "In our tests on oxides, the gap in r²SCAN with a U missed measured ones by 0.5 eV on average, and was about as often too wide as too narrow."], "caution": "Some of these results are doubtful; see the notes after them.", "values": {"magnetic_order": "ferrimagnetic", "kind_of_order_is_decided_in_this_method": false, "net_moment_μB_per_formula_unit": 4.0, "magnetisation_T": 0.29, "site_moments_μB": {"Fe1": 3.46, "Fe2": -3.39, "Fe3": 3.4, "O2": -0.03, "O3": 0.05, "O4": 0.03, "O7": 0.04, "O8": 0.03}, "list_of_orders": [{"order": "spins opposed in none of the Fe2–Fe3 pairs at 3.23 Å, none of the Fe1–Fe3 pairs at 3.32 Å and all of the Fe3–Fe3 pairs at 4.43 Å", "energy_meV_per_magnetic_atom": -1.6}, {"order": "the ground state's order (spins opposed in all of the Fe2–Fe3 pairs at 3.23 Å, none of the Fe1–Fe3 pairs at 3.32 Å and none of the Fe3–Fe3 pairs at 4.43 Å)", "energy_meV_per_magnetic_atom": -1.5}, {"order": "spins opposed in all of the Fe2–Fe3 pairs at 3.23 Å, all of the Fe1–Fe3 pairs at 3.32 Å and half of the Fe3–Fe3 pairs at 4.43 Å", "energy_meV_per_magnetic_atom": -1.2}, {"order": "parallel spins", "energy_meV_per_magnetic_atom": 0}]}, "structure": {"cell": {"a": 16.651, "b": 5.058, "c": 17.247, "beta": 118.05}, "sites": [["Ca", "8f", 0.1617, 0.1595, 0.1479], ["Fe", "4c", 0.25, 0.25, 0], ["Fe", "4e", 0, 0.0986, 0.25], ["Fe", "8f", 0.0914, 0.2048, 0.4588], ["P", "8f", 0.0164, 0.2945, 0.6102], ["P", "8f", 0.2162, 0.2239, 0.3685], ["O", "8f", 0.0292, 0.4034, 0.1246], ["O", "8f", 0.0573, 0.1414, 0.6973], ["O", "8f", 0.0855, 0.2288, 0.9479], ["O", "8f", 0.0714, 0.2012, 0.5638], ["O", "8f", 0.1169, 0.2419, 0.3535], ["O", "8f", 0.2247, 0.3131, 0.2887], ["O", "8f", 0.2251, 0.0864, 0.5546], ["O", "8f", 0.2485, 0.4399, 0.1043]], "relaxed_in": "r²SCAN+U (U = 2.5 eV on Fe)", "starting_structure": "a calculated one from the Materials Project"}, "ground_state": {"method": "r²SCAN+U", "program": "dft", "energy_above_hull_meV_per_atom": 6}, "notes_on_the_results": {"notes": ["By their coarse meshes of k-points, the list's energies can be several meV off.", "The lowest calculated mixture of competing phases rests on the fitted energy of Fe, with which that metal's compounds are usually off by 0.1 eV for each of its atoms, and seldom by over 0.3. Alloys and other metal-rich compounds of Fe are left out in r²SCAN+U, and one of them might lower the mixture.", "The magnetic order is undecided, since the lowest states are too close to rank with confidence. One of them has opposed spins and no net moment, and the values are for another. Spins are opposed in all of the Fe2–Fe3 pairs at 3.23 Å and in none of the Fe1–Fe3 pairs at 3.32 Å.", "No state is clearly lower than this one, of those found from 40 collinear starts. The list's distances and energies, per Fe, are from rougher runs with fewer k-points, on the structure relaxed from parallel spins. With the full k-points, and relaxed only where that promised a gain, this state lies 1.5 meV per Fe below parallel spins. Relaxing this order promised next to no gain, so its structure is the one to which the parallel start relaxed. In the rougher runs, an opposed order at −1.2 meV per Fe has a gap in r²SCAN+U that is 0.17 eV wider than parallel spins'. The list leaves out further states, from −1.2 up.", "The electrons with a U may settle in several states, and this is the lowest that a search found in this cell."]}}